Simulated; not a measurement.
{"formula": "Mg2SiO4", "space_group": "Fd-3m", "property": "surface energy and band edges", "of": {"face": "(1 0 0)", "termination": "half a plane of Mg2O4, with Si at 0.98 Å, Mg2O4 at 1.98 Å and Si at 2.99 Å beneath it as cut"}, "method": {"name": "r²SCAN on a slab, with HSE06 for the band edges that are marked so", "program": "dft", "known_error": "In our tests on ten faces, ionisation energies were on average 0.4 eV off in HSE06 and 0.8 in r²SCAN, and up to 1.1 and 1.7 too low (MgO), and seven faces' affinities 0.3 and 0.4 eV off on average, and up to 0.9 and 1.2; the surface energy is untested."}, "notes": ["The band edges are the crystal's own, and leave out the face's states in the gap.", "The cut leaves half of one plane on each side, and a face that ends in a whole plane can have very different values.", "The cut breaks 30.8 Mg–O (2.06 Å) bonds per nm², for the two new faces together.", "The slab is bare and stoichiometric. A learned potential (PET-OMat) chose its cut and starting positions, from which r²SCAN relaxed it, with its middle held. A reconstruction may have been missed.", "The remaining notes are on the crystal's structure and ground state.", "A real form can lie above another if it is made at high pressure or temperature. DFT can also misrank two forms, as r²SCAN puts rutile above anatase, and hcp Co above bcc.", "The gap in r²SCAN is typically 20 to 30% too narrow, by our tests."], "caution": "Some of these results are doubtful; see the notes after them.", "structure": {"origin_choice": 2, "cell": {"a": 8.061}, "sites": [["Mg", "16c", 0, 0, 0], ["Si", "8b", 0.375, 0.375, 0.375], ["O", "32e", 0.2558, 0.2558, 0.2558]], "relaxed_in": "r²SCAN", "starting_structure": "a calculated one from the Materials Project", "slab": {"atoms": 70, "thickness_A": 20.2, "surface_cell": {"a": 5.7, "b": 5.7, "gamma": 90.0}}}, "values": {"surface_energy_J_per_m2": 1.61, "ionisation_energy_eV": 9.6, "electron_affinity_eV": 3.64, "ionisation_energy_hse06_eV": 10.46, "electron_affinity_hse06_eV": 3.47, "gap_at_face_eV": 3.78, "filled_surface_states_above_valence_top_eV": 1.86, "empty_surface_states_below_conduction_bottom_eV": 0.33, "tensile_surface_stress_averaged_over_directions_N_per_m": -2.1, "outer_atoms_move_out_from_slab_middle_A": {"O": 0.17, "Mg": -0.51}}, "ground_state": {"method": "r²SCAN", "program": "dft", "energy_above_hull_meV_per_atom": 55, "magnetic_order": "none"}, "notes_on_the_results": {"notes": ["Relaxing moves Mg atoms by up to 1.5 Å, so the values are of a face that has rearranged, and may no longer end as it was cut.", "The remaining notes are on the crystal's structure and ground state.", "The crystal lies 55 meV per atom above another structure of this formula, a measured one (COD 9014297) in space group Pnma."]}, "run_times": {"this_property": ["The learned potential PET-OMat, first guess at the structure, which DFT may not use (14 atoms): 13 s on 4 vCPUs (AMD EPYC).", "The learned potential PET-OMat, screening and relaxations of candidate slabs, 3 runs (at most 128 atoms): from 2.6 min (1 face) to 9.8 min (8 faces) on 16 vCPUs, summing to 15 min.", "r²SCAN relaxation in a fixed cell, 6 runs (cell with vacuum): from 15 s (42 atoms, 9 k-points, 5 steps) to 74 s (140 atoms, 6 k-points, 6 steps) on 16 vCPUs (AMD EPYC), summing to 3.6 min.", "r²SCAN single point, 6 runs: from 8 s (14 atoms, 108 k-points) to 50 s (42 atoms, 16 k-points, cell with vacuum) on 4 vCPUs (AMD EPYC), summing to 2.8 min.", "r²SCAN single point, 6 runs (cell with vacuum): from 26 s (84 atoms, 6 k-points) to 72 s (140 atoms, 12 k-points) on 16 vCPUs (AMD EPYC), summing to 3.7 min.", "r²SCAN single point with band energies, 3 runs (cell with vacuum): from 62 s (70 atoms, 16 k-points, bands at 28 k-points) to 2.5 min (140 atoms, 12 k-points, bands at 18 k-points) on 16 vCPUs (AMD EPYC), summing to 5.2 min.", "r²SCAN single point with band energies (14 atoms, 4×4×4 k-mesh, bands at 1 k-point): 5 s on 4 vCPUs (AMD EPYC).", "HSE06 single point with band energies (14 atoms, 4×4×4 k-mesh, bands at 1 k-point): 7 s on 16 vCPUs (AMD EPYC).", "HSE06 single point, 3 runs (cell with vacuum): from 3.1 min (42 atoms, 9 k-points) to 21 min (84 atoms, 6 k-points) on 16 vCPUs (AMD EPYC), summing to 31 min.", "Together these used 16 vCPU-hours.", "These runs were for 3 cuts of its faces together."]}}